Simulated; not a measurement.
{"formula": "Ca2Hf3S8", "space_group": "C2/m", "property": "phonon spectrum", "method": {"name": "harmonic phonons by finite displacements in r²SCAN", "program": "The DFT code for the forces and phonopy 4.13 for the interpolation, with our own scripts for the force constants and sums", "known_error": "In our tests of r²SCAN on insulators without moments, the highest optical frequency at Γ, without any longitudinal shift, was typically 1.3% from the measured one (91 crystals) and the entropy at 298 K 1.2% (62), with nine in ten within about 6 and 4%, but one soft polar mode was 30% too low."}, "notes": ["The force constants are from frozen waves at 6 distinct wavevectors, on a superlattice that is at least 12 Å across.", "The LO–TO splitting is from Born charges and ε∞ found by perturbation theory with r²SCAN.", "The optical frequencies at Γ are without the shift of the longitudinal modes.", "The sums over the modes are given whether or not the crystal survives to each temperature, and leave out anharmonicity and thermal expansion.", "An instability between the calculated wavevectors could be missed, as could a weak one to a uniform strain.", "The Debye temperature is that of a Debye spectrum with the same mean frequency, and can lie far from the usual one, which rests on the sound waves.", "The dispersion's lines are in the reciprocal axes of the conventional cell, and run from Γ up to the wave that doubles the primitive cell. A point with * is interpolated, which is least sure for the lowest branches, and can make a real mode imaginary. At ζ = 0 the longitudinal modes have their shift for that direction.", "Wavevectors q are in the reciprocal axes of the conventional cell.", "The values leave out spin–orbit coupling.", "The remaining notes are on the crystal's structure and ground state.", "The gap in r²SCAN is typically 20 to 30% too narrow, by our tests."], "values": {"has_imaginary_modes": false, "highest_frequency_cm-1": 372, "optical_frequencies_at_gamma_cm-1": [62, 68, 80, 86, 110, 118, 124, 125, 126, 141, 155, 158, 169, 171, 192, 199, 201, 207, 217, 220, 234, 248, 250, 250, 258, 259, 285, 287, 289, 311, 312, 314, 326, 327, 353, 361], "highest_longitudinal_frequency_at_gamma_cm-1": 368, "frequencies_at_zone_boundary_cm-1": {"q = (1, 0, 0)": [33, 36, 61, 68, 81, 85, 90, 100, 104, 106, 128, 129, 131, 151, 164, 172, 178, 186, 191, 209, 210, 220, 223, 245, 248, 249, 256, 259, 259, 289, 297, 298, 302, 308, 329, 331, 356, 358, 372], "q = (1/2, 1/2, 1/2)": [40, 58, 63, 66, 77, 85, 93, 99, 106, 111, 126, 137, 140, 164, 168, 170, 182, 197, 202, 209, 214, 219, 220, 230, 236, 248, 257, 261, 281, 282, 296, 301, 303, 312, 326, 329, 343, 352, 362], "q = (1/2, 1/2, 0)": [41, 49, 57, 65, 78, 81, 88, 97, 112, 122, 126, 128, 142, 159, 161, 172, 175, 194, 195, 212, 216, 219, 230, 241, 245, 253, 254, 257, 284, 286, 292, 297, 308, 318, 324, 329, 346, 354, 362], "q = (1, 0, 1/2)": [52, 52, 57, 62, 64, 81, 90, 96, 98, 118, 120, 141, 156, 163, 165, 172, 183, 190, 196, 198, 214, 215, 218, 231, 240, 245, 264, 265, 284, 288, 293, 293, 294, 307, 333, 334, 335, 360, 364], "q = (0, 0, 1/2)": [52, 54, 55, 61, 63, 88, 88, 91, 116, 124, 131, 133, 149, 152, 154, 173, 175, 190, 196, 198, 207, 216, 220, 238, 239, 243, 253, 266, 284, 287, 293, 303, 308, 309, 324, 333, 335, 356, 364]}, "dispersion_cm-1": {"(ζ, 0, 0)": {"ζ = 0": [0, 0, 0, 62, 69, 80, 86, 110, 118, 124, 125, 130, 145, 155, 158, 169, 171, 192, 201, 201, 207, 220, 234, 243, 248, 250, 250, 258, 267, 285, 289, 300, 311, 312, 318, 327, 353, 361, 367], "ζ = 1/2*": [21, 26, 54, 62, 69, 81, 90, 106, 108, 113, 122, 132, 147, 153, 160, 164, 174, 195, 196, 207, 209, 222, 224, 243, 248, 249, 254, 258, 263, 288, 289, 302, 307, 308, 324, 329, 355, 360, 370], "ζ = 1": [33, 36, 61, 68, 81, 85, 90, 100, 104, 106, 128, 129, 131, 151, 164, 172, 178, 186, 191, 209, 210, 220, 223, 245, 248, 249, 256, 259, 259, 289, 297, 298, 302, 308, 329, 331, 356, 358, 372]}, "(0, ζ, 0)": {"ζ = 0": [0, 0, 0, 62, 68, 83, 86, 110, 118, 124, 125, 126, 141, 155, 158, 169, 192, 199, 201, 203, 217, 220, 234, 238, 248, 250, 258, 259, 272, 287, 289, 311, 312, 314, 316, 326, 352, 353, 361], "ζ = 1/2*": [35, 51, 62, 65, 73, 79, 91, 102, 118, 118, 120, 133, 139, 154, 164, 171, 175, 195, 201, 210, 214, 221, 226, 243, 246, 250, 256, 258, 282, 288, 292, 302, 304, 315, 324, 336, 340, 355, 362], "ζ = 1": [33, 36, 61, 68, 81, 85, 90, 100, 104, 106, 128, 129, 131, 151, 164, 172, 178, 186, 191, 209, 210, 220, 223, 245, 248, 249, 256, 259, 259, 289, 297, 298, 302, 308, 329, 331, 356, 358, 372]}, "(0, 0, ζ)": {"ζ = 0": [0, 0, 0, 62, 68, 80, 86, 118, 122, 124, 125, 128, 148, 155, 158, 169, 171, 195, 201, 207, 208, 220, 234, 237, 248, 250, 250, 258, 281, 285, 289, 311, 312, 313, 323, 327, 352, 353, 361], "ζ = 1/4*": [33, 33, 57, 63, 68, 70, 90, 107, 118, 120, 124, 131, 146, 155, 164, 168, 173, 193, 198, 203, 212, 216, 229, 235, 238, 249, 251, 263, 281, 287, 290, 306, 310, 312, 323, 333, 342, 356, 364], "ζ = 1/2": [52, 54, 55, 61, 63, 88, 88, 91, 116, 124, 131, 133, 149, 152, 154, 173, 175, 190, 196, 198, 207, 216, 220, 238, 239, 243, 253, 266, 284, 287, 293, 303, 308, 309, 324, 333, 335, 356, 364]}}, "density_of_states": {"bin_width_cm-1": 20, "percent_of_modes": [0, 1, 4, 8, 5, 6, 5, 4, 7, 6, 9, 5, 8, 3, 8, 6, 6, 4, 3]}, "mean_frequency_cm-1": 201, "mean_frequency_by_element_cm-1": {"Ca": 168, "Hf": 111, "S": 243}, "debye_temperature_of_the_mean_frequency_K": 386, "widest_gap_cm-1": 0, "zero_point_energy_meV_per_atom": 37.4, "vibrational_free_energy_meV_per_atom": {"50 K": 37, "100 K": 33, "200 K": 17, "298 K": -10, "600 K": -134, "1000 K": -358}, "vibrational_entropy_J_per_K_mol_atoms": {"50 K": 3.3, "100 K": 9.9, "200 K": 21.9, "298 K": 30.5, "600 K": 47.1, "1000 K": 59.7}, "isochoric_heat_capacity_J_per_K_mol_atoms": {"50 K": 5.9, "100 K": 13.4, "200 K": 20.5, "298 K": 22.8, "600 K": 24.4, "1000 K": 24.7}, "isochoric_specific_heat_at_298_K_J_per_g_K": 0.339, "mean_on_site_force_constant_N_per_m": {"Ca": 74, "Hf": 185, "S": 124}, "rms_displacement_along_one_axis_at_298_K_Å": {"Ca": 0.108, "Hf": 0.095, "S": 0.1}, "rms_displacement_along_one_axis_at_0_K_Å": {"Ca": 0.054, "Hf": 0.035, "S": 0.052}, "rms_displacement_by_axis_at_298_K_Å": {"Ca": {"a": 0.101, "b": 0.11, "c": 0.113}, "Hf": {"a": 0.099, "b": 0.092, "c": 0.093}, "S": {"a": 0.098, "b": 0.098, "c": 0.103}}}, "structure": {"cell": {"a": 13.799, "b": 7.497, "c": 6.39, "beta": 108.93}, "sites": [["Ca", "4i", 0.2614, 0, 0.8394], ["Hf", "2a", 0, 0, 0], ["Hf", "4h", 0, 0.2636, 0.5], ["S", "4i", 0.1072, 0, 0.4069], ["S", "4i", 0.3875, 0, 0.5629], ["S", "8j", 0.1108, 0.2336, 0.9029]], "relaxed_in": "r²SCAN", "starting_structure": "a calculated one from the Alexandria database"}, "ground_state": {"method": "r²SCAN", "program": "dft", "energy_above_hull_meV_per_atom": 21, "magnetic_order": "none"}, "notes_on_the_results": {"notes": ["The zone's boundary is listed only where a wave doubles the cell. The softest mode there has 76% of its kinetic energy on Hf and 24% on S, and moves the atoms mostly along b.", "The spectrum has no gap wider than 6 cm⁻¹."]}, "run_times": {"this_property": ["r²SCAN single point (13 atoms, 96 k-points): 26 s on 4 vCPUs (AMD EPYC).", "r²SCAN single point, 105 runs: from 10 s (13 atoms, 96 k-points) to 37 s (26 atoms, 48 k-points) on 16 vCPUs, summing to 43 min.", "r²SCAN DFPT permittivity and Born charges with their ground state (13 atoms, 48 k-points, further k-points of its own for the field's response): 42 s on 16 vCPUs (AMD EPYC).", "phonopy, phonon spectrum and thermal properties from given force constants (13 atoms): 5 s on 4 vCPUs (AMD EPYC).", "phonopy, phonon density of states from given force constants (13 atoms): 3 s on 4 vCPUs (AMD EPYC).", "phonopy, phonon dispersion from given force constants (13 atoms): 2 s on 4 vCPUs (AMD EPYC).", "Together these used 12 vCPU-hours."]}}